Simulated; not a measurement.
{"title": "an adsorbed IrF₃ taking F from the terrace, and leaving as IrF₄, on Ir(111) with 1 F on the cell's terrace", "sort": "a metal adatom's uptake of a ligand, and its desorption", "process": "chemical etching, by neutral molecules or atoms in a vacuum, with no ions, light or solvent", "equation": "*IrF₃ + *F → IrF₄(g)", "notation": "A star marks an atom or group that is bound to the metal, and (g) one molecule in the gas. The adatom is written with every ligand that touches it, whether or not that also touches the terrace.", "surface": "Ir(111), with one Ir adatom as *IrF₃, and 1 further F on the terrace in each cell (1.0 per nm²). A learned potential relaxed 240 arrangements, and DFT 3 of the lowest that have just those ligands on the adatom, a further F near it and a whole terrace. The lowest that kept those ligands and the terrace in DFT is used, and another form may be lower.", "series": [{"series": "A metal's adatom takes a ligand from the terrace and desorbs (the element that it takes: F; the atoms of that element that it already has: 3; its other ligands, which are O atoms: 0; the atoms of that element on the cell's terrace: 1)", "what_changes": "the metal and its face", "here": "Ir on Ir(111)"}, {"series": "A metal's adatom takes a ligand from the terrace and desorbs (the metal and its face: Ir on Ir(111); the atoms of that element that it already has: 3; its other ligands, which are O atoms: 0; the atoms of that element on the cell's terrace: 1)", "what_changes": "the element that it takes", "here": "F"}, {"series": "A metal's adatom takes a ligand from the terrace and desorbs (the metal and its face: Ir on Ir(111); the element that it takes: F; its other ligands, which are O atoms: 0; the atoms of that element on the cell's terrace: 1)", "what_changes": "the atoms of that element that it already has", "here": 3}, {"series": "A metal's adatom takes a ligand from the terrace and desorbs (the metal and its face: Ir on Ir(111); the element that it takes: F; the atoms of that element that it already has: 3; its other ligands, which are O atoms: 0)", "what_changes": "the atoms of that element on the cell's terrace", "here": 1}], "method": {"slab": "The slab was cut from the bulk crystal, with 4 atomic layers. The lowest 2 are held at the bulk's places. For this record DFT relaxed all but the 32 held atoms of the slab's 69 (Ir₆₅F₄), in a periodic cell of 10.84 by 10.84 Å at 120° (1.02 nm²) that is 22.5 Å high.", "dft": "Plane-wave PAW DFT, with a cutoff of 570 eV (around which the plane waves fade out), a 3×3 mesh of k-points shifted from Γ by 0.5 and 0.5 of a step, Gaussian smearing of 0.2 eV and a dipole correction. Each gas is one molecule in a box, at the same cutoff. Structures were converged on r²SCAN+rVV10's own forces, to 0.03 eV/Å unless a doubt says otherwise, by our optimiser, in which a learned potential only chooses the next point. Each energy is then a single point with a search for lower electronic states, magnetic ones included. The values in rev-vdW-DF2 and RPBE are such single points on r²SCAN+rVV10's structures, and not those methods' own minima or saddles. RPBE has no dispersion term, so can put a state that dispersion binds, as it does a large adsorbed molecule, far too high.", "search": "Paths were searched with the potential PET-MAD (PET-MAD-S 1.6, learned from r²SCAN without spin), with D3(BJ) added. From 2 choices of reacting atoms it relaxed 109 poses with the bonds half made, tried to climb from 5 of them to saddles, and drove the bonds from 10 other starts, and found 12 paths, repeats included. The choices were of these sorts: with F pulled along the terrace; with F pulled off the terrace. 7 of the lowest paths were then tried in DFT. The record gives the lowest, preferring those without side reactions. Each saddle has a negative curvature in DFT, and was followed down on both sides. A lower path, or another reaction altogether, may exist. Beside those counts, a second search from 23 new starts, with another learned potential, offered DFT two further paths. A further search with the first potential set a terrace's F down all around the group, and pulled it in from 6 places where it came to rest. That gave no path, or none that looked clearly better, for DFT to follow. The path leaves out a move of over 1 Å on the terrace. So a learned potential tried 264 hops, turns and uptakes, in search of a whole route, with any minima that the terrace's symmetry or an exchange of like atoms relates taken as one. DFT sized 1 route, by a few steps of relaxation at new minima, and across the proposed modes of new saddles.", "zero_point_terms": "They are harmonic, from the vibrations of 8 atoms at and around the reacting bonds, with all the others held.", "warnings": "The optimiser's points go through the program's interface for dynamics, which can warn of a trajectory's energy whenever the search jumps to an unrelated structure. A real change of electronic state at a given structure shows against its single point, and is then listed as a doubt."}, "known_errors": ["This sort of step hasn't been checked against measurements. In a related check of 14 measured bonds of H, O, Cl and I atoms to metals, r²SCAN+rVV10 overbound by a mean 12% (28% in the four with a halogen), where RPBE erred by 5%.", "In 25 such steps whose site and path were searched again, from other seeds and harder, the barrier moved by a mean 0.09 eV (16%). It fell by 0.1 to 0.2 eV in four, and rose by 0.1 to 0.5 eV in six. ", "Energies are electronic ones, extrapolated to no smearing, with no zero-point, thermal or entropy terms and no spin–orbit coupling. They hold for this slab and coverage, and the slab's size wasn't varied for this case.", "The adatom stands for one that a step edge, an ion or earlier etching has supplied, and the cost of making it isn't included. Real metals often etch through a thicker reacted layer, or as dimers and trimers, which weren't calculated.", "In tests on other adsorbates, a slab of six planes bound them more strongly than this one, by a mean 0.11 eV in r²SCAN+rVV10 (5% for CO)."], "doubts": ["The leaving molecule has an open shell, for which semilocal DFT without spin–orbit coupling is less sure. That bears only on the energies to the gas.", "Some of these results are doubtful; see the notes after them."], "reacting_bonds": {"mechanism_searched": "The adatom binds one more F, which may also stay bound to the terrace. The path ends at the adsorbed IrF₄, if that has a minimum, and the desorption is then given only as an energy.", "bonds_to_form": ["Ir65–F69"]}, "outcome": "One saddle was found on the path. The step's largest rise is from the surface before the step to the products apart. The barrier counts from before a move of 2.7 Å to the path's start, whose own saddle wasn't located. At the path's end the new ligand is on 1 terrace atom.", "values": [{"quantity": "barrier", "definition": "The energy of the saddle less that of the surface before the step. The path itself starts 0.07 eV above the latter, and no saddle between those two was converged.", "eV": {"r²SCAN+rVV10": 0.78, "rev-vdW-DF2": 0.81, "RPBE": 0.84}, "agreement": "The slab's 2 methods with dispersion span 0.03 eV, or 4% of r²SCAN+rVV10's value.", "zero_point_term_to_add_eV": {"r²SCAN+rVV10": -0.02}}, {"quantity": "reverse barrier", "definition": "The energy of the saddle less that of the path's end.", "eV": {"r²SCAN+rVV10": 0.25, "rev-vdW-DF2": 0.26, "RPBE": 0.22}, "agreement": "The slab's 2 methods with dispersion span 0.01 eV, or 4% of r²SCAN+rVV10's value.", "zero_point_term_to_add_eV": {"r²SCAN+rVV10": -0.01}}, {"quantity": "largest rise", "definition": "Each method's own largest rise from one state to a later one, between the reactants and the products, among the states that it calculated. In r²SCAN+rVV10 it's from the surface before the step to the products apart.", "eV": {"r²SCAN+rVV10": 3.26, "rev-vdW-DF2": 2.96, "RPBE": 1.57}, "agreement": "The slab's 2 methods with dispersion span 0.30 eV, or 9% of r²SCAN+rVV10's value.", "zero_point_term_to_add_eV": {"r²SCAN+rVV10": 0.0}}, {"quantity": "reaction energy", "definition": "The energy of the products apart less that of the surface before the step. It's negative where the step releases energy. The surface after was relaxed from this path's end, and may not be in its lowest form.", "eV": {"r²SCAN+rVV10": 3.26, "rev-vdW-DF2": 2.96, "RPBE": 1.57}, "agreement": "The slab's 2 methods with dispersion agree on the sign, and span 0.30 eV, or 9% of r²SCAN+rVV10's value. RPBE, without dispersion, has the same sign as r²SCAN+rVV10.", "zero_point_term_to_add_eV": {"r²SCAN+rVV10": 0.0}}, {"quantity": "reaction energy before anything leaves", "definition": "The energy of the path's end less that of the surface before the step. The path's end may not be the adsorbed product's lowest form.", "eV": {"r²SCAN+rVV10": 0.53, "rev-vdW-DF2": 0.55, "RPBE": 0.62}, "agreement": "The slab's 2 methods with dispersion agree on the sign, and span 0.02 eV, or 4% of r²SCAN+rVV10's value. RPBE, without dispersion, has the same sign as r²SCAN+rVV10.", "zero_point_term_to_add_eV": {"r²SCAN+rVV10": -0.01}}, {"quantity": "desorption energy of what leaves", "definition": "The energy of the products apart less that of the path's end. It includes the surface's relaxation afterwards, and no barrier to it was searched for. The path's end may not be the adsorbed product's lowest form.", "eV": {"r²SCAN+rVV10": 2.74, "rev-vdW-DF2": 2.41, "RPBE": 0.95}, "agreement": "The slab's 2 methods with dispersion agree on the sign, and span 0.33 eV, or 12% of r²SCAN+rVV10's value. RPBE, without dispersion, has the same sign as r²SCAN+rVV10.", "zero_point_term_to_add_eV": {"r²SCAN+rVV10": 0.0}}, {"quantity": "reaction energy to the lowest adsorbed product found", "definition": "The energy of the lowest adsorbed product of a separate search, to which no path was calculated, less that of the surface before the step. In it the adatom is on 1 terrace atom, and has F at 1.88 Å (clear of the terrace), F at 1.88 Å (clear of the terrace), F at 1.98 Å (on 1 terrace atom) and F at 1.98 Å (on 1 terrace atom).", "eV": {"r²SCAN+rVV10": 0.47, "rev-vdW-DF2": 0.52, "RPBE": 0.43}, "agreement": "The slab's 2 methods with dispersion agree on the sign, and span 0.05 eV, or 11% of r²SCAN+rVV10's value. RPBE, without dispersion, has the same sign as r²SCAN+rVV10."}, {"quantity": "desorption energy from the lowest adsorbed product found", "definition": "The energy of the products apart less that of this adsorbed product. No barrier to it was searched for.", "eV": {"r²SCAN+rVV10": 2.79, "rev-vdW-DF2": 2.43, "RPBE": 1.14}, "agreement": "The slab's 2 methods with dispersion agree on the sign, and span 0.36 eV, or 13% of r²SCAN+rVV10's value. RPBE, without dispersion, has the same sign as r²SCAN+rVV10."}], "rate_constants": {"about": "log₁₀ of rates in s⁻¹ over one saddle at one site, by harmonic transition-state theory. Each takes its method's energies, and r²SCAN+rVV10's quantum vibrations of the atoms that the zero-point terms cover, with those under 50 cm⁻¹ raised to that. The spread is that of the methods with dispersion. It isn't the whole error, since tunnelling, other paths, anharmonic motion and the other atoms' entropy are left out. None is given where a barrier is too low for the theory, or from a molecule that the method binds by under 3kT. They haven't been checked against measurements, and aren't rates of growth or etching.", "tables": [{"of": "From the surface before the step over the saddle. The products lie above this saddle, so the whole step can be far slower.", "rates": [{"celsius": 25, "log10_per_second": {"r²SCAN+rVV10": -0.7, "rev-vdW-DF2": -1.1, "RPBE": -1.7}, "spread_in_decades": 0.4}, {"celsius": 250, "log10_per_second": {"r²SCAN+rVV10": 4.9, "rev-vdW-DF2": 4.7, "RPBE": 4.4}, "spread_in_decades": 0.2}, {"celsius": 600, "log10_per_second": {"r²SCAN+rVV10": 8.0, "rev-vdW-DF2": 7.8, "RPBE": 7.6}, "spread_in_decades": 0.2}]}, {"of": "Backwards from the path's end over the saddle.", "rates": [{"celsius": 25, "log10_per_second": {"r²SCAN+rVV10": 8.1, "rev-vdW-DF2": 8.0, "RPBE": 8.6}, "spread_in_decades": 0.1}, {"celsius": 250, "log10_per_second": {"r²SCAN+rVV10": 9.9, "rev-vdW-DF2": 9.8, "RPBE": 10.2}, "spread_in_decades": 0.1}, {"celsius": 600, "log10_per_second": {"r²SCAN+rVV10": 10.9, "rev-vdW-DF2": 10.8, "RPBE": 11.0}, "spread_in_decades": 0.1}]}]}, "states": {"about": "All of these are r²SCAN+rVV10's, unless a key names another method. An atom's number is its place in the cell, and a bonded neighbour is any atom within about 1.3 times the sum of the covalent radii, which at a saddle can be a mere contact. Energies count from the surface before the step, with any arriving gas far away. An imaginary wavenumber is from DFT's curvature along a direction that the optimiser's model gave, so its size is a lower limit. Atoms' moments are Hirshfeld's. Where a molecule has no bound empty level, its LUMO is a state of its box. A d band's centre is taken from 10 eV below the Fermi level to 5 eV above. The dipole is the whole cell's, and is positive where its positive end is on top.", "in_order": [{"state": "the surface before the step", "is": "a minimum", "energy_eV": 0.0, "lengths_Å": {"Ir65–F69": 3.55}, "bonded_neighbours_Å": {"Ir65": "F66 1.88, F67 1.99, F68 2.01, Ir53 2.46, Ir52 2.46", "F69": "Ir57 1.94"}, "bader_charges_e": {"Ir65": 1.09, "F69": -0.58}, "work_function_eV": 6.61, "d_band_centres_from_the_fermi_level_eV": {"Ir65": -1.98}, "dipole_e_Å": -0.54}, {"state": "the path's start", "is": "a minimum", "energy_eV": 0.07, "lengths_Å": {"Ir65–F69": 4.06}, "other_bonds_since_the_reactants": "Ir58–F69 formed, and Ir57–F69 parted"}, {"state": "the saddle", "is": "a saddle", "energy_eV": 0.78, "lengths_Å": {"Ir65–F69": 2.12}, "imaginary_wavenumber_per_cm": 85, "bonded_neighbours_Å": {"Ir65": "F66 1.89, F67 2.01, F68 2.01, F69 2.12, Ir52 2.39, Ir53 2.63", "F69": "Ir65 2.12, Ir53 2.12"}, "bader_charges_e": {"Ir65": 1.34, "F69": -0.58}, "moments_muB": {"cell": 0.65, "Ir65": 0.52, "F69": 0.08}, "work_function_eV": 6.46, "dipole_e_Å": -0.46, "other_bonds_since_the_reactants": "Ir53–F69 formed, and Ir57–F69 parted"}, {"state": "the path's end", "is": "a minimum", "energy_eV": 0.53, "lengths_Å": {"Ir65–F69": 1.98}, "bonded_neighbours_Å": {"Ir65": "F66 1.90, F69 1.98, F68 2.01, F67 2.01, Ir52 2.53, Ir53 2.69", "F69": "Ir65 1.98, Ir53 2.21"}, "bader_charges_e": {"Ir65": 1.33, "F69": -0.6}, "work_function_eV": 6.07, "dipole_e_Å": -0.24, "other_bonds_since_the_reactants": "Ir53–F69 formed, and Ir57–F69 parted"}, {"state": "the surface after the step", "is": "a minimum", "work_function_eV": 5.63, "dipole_e_Å": 0.01}, {"state": "the leaving gas", "is": "a molecule of IrF₄", "lengths_Å": {"Ir65–F69": 1.84}, "bonded_neighbours_Å": {"Ir65": "F67 1.84, F66 1.84, F68 1.84, F69 1.84", "F69": "Ir65 1.84"}, "bader_charges_e": {"Ir65": 2.04, "F69": -0.51}, "moments_muB": {"molecule": 3.0, "Ir65": 2.02, "F66": 0.24, "F67": 0.24, "F68": 0.24}, "homo_lumo_gap_eV": {"r²SCAN+rVV10": 1.8}}]}, "structures": {"about": "Positions in Å of the reacting groups and the atoms that hold them, with the vacuum along +z. The minima and saddles are r²SCAN+rVV10's. The slab is periodic in its plane, so two bonded atoms may be printed a cell apart.", "the path's start": "Ir49 -0.04 6.28 12.60; Ir52 1.30 3.88 12.65; Ir53 2.70 6.31 12.64; Ir56 4.10 3.89 12.60; Ir58 4.06 8.61 12.62; Ir65 2.05 5.08 14.66; F66 2.00 5.11 16.54; F67 3.78 4.08 14.72; F68 0.31 6.08 14.71; F69 4.07 8.61 14.56", "the saddle": "Ir49 -0.04 6.28 12.60; Ir52 1.30 3.85 12.63; Ir53 2.73 6.35 12.68; Ir56 4.11 3.89 12.60; Ir58 4.08 8.63 12.56; Ir65 1.91 4.87 14.70; F66 1.46 4.11 16.37; F67 3.69 3.93 14.71; F68 0.21 5.94 14.72; F69 2.99 6.70 14.75", "the path's end": "Ir49 -0.05 6.28 12.61; Ir52 1.34 3.89 12.57; Ir53 2.73 6.27 12.64; Ir56 4.10 3.89 12.61; Ir58 4.07 8.63 12.55; Ir65 1.91 4.91 14.81; F66 0.99 3.41 15.53; F67 3.67 3.93 14.76; F68 0.21 5.97 14.75; F69 2.95 6.60 14.82"}, "notes_on_the_results": {"doubts": ["The single point of the saddle has a force of 0.32 eV/Å, where the run that made its structure had 0.01. That run had no spin, and the single point has moments."]}, "run_times": ["search for an adatom's site with the learned potential PET-MAD and D3(BJ), 2 runs (69 atoms): 571 to 584 s each on 16 vCPUs (Intel Xeon).", "r²SCAN+rVV10 relaxation, with the learned potential PET-MAD choosing the steps, 9 runs (64 to 69 atoms): 141 to 2,104 s each on 16 vCPUs (AMD EPYC, Intel Xeon).", "r²SCAN+rVV10 single point, with a search for lower electronic states, 12 runs (64 to 69 atoms): 706 to 2,647 s each on 16 vCPUs (AMD EPYC, Intel Xeon).", "r²SCAN+rVV10 relaxations of a molecule in the DFT code, from several shapes and spins (5 atoms): 1,435 s on 8 vCPUs (AMD EPYC).", "search for the step's paths with the learned potential PET-MAD and D3(BJ) (69 atoms): 1,001 s on 16 vCPUs (Intel Xeon).", "starts for a second search with the learned potential PET-MAD and D3(BJ) (69 atoms): 290 s on 8 vCPUs (AMD EPYC).", "searches for saddles and their ends with a learned potential, and not DFT, 6 runs (69 atoms): 43 to 143 s each on one shared H100.", "single points on a second search's paths with the learned potential PET-MAD and D3(BJ) (69 atoms): 64 s on 4 vCPUs (Intel Xeon).", "r²SCAN+rVV10 search for saddles and their ends in the DFT code, with the learned potential PET-MAD choosing the steps (69 atoms): 7,306 s on 16 vCPUs (Intel Xeon).", "r²SCAN+rVV10 relaxation of a molecule in the DFT code, with the learned potential PET-MAD choosing the steps, 2 runs (5 atoms): 65 to 72 s each on 8 vCPUs (AMD EPYC, Intel Xeon).", "r²SCAN+rVV10 single point of a molecule in the DFT code, with a search for lower electronic states, 2 runs (5 atoms): 29 to 39 s each on 8 vCPUs (AMD EPYC).", "rev-vdW-DF2 single point of a molecule in the DFT code, with a search for lower electronic states (5 atoms): 52 s on 8 vCPUs (AMD EPYC).", "RPBE single point of a molecule in the DFT code, with a search for lower electronic states (5 atoms): 20 s on 8 vCPUs (AMD EPYC).", "rev-vdW-DF2 single point, with a search for lower electronic states, 2 runs (69 atoms): 323 to 348 s each on 16 vCPUs (AMD EPYC).", "RPBE single point, with a search for lower electronic states, 2 runs (69 atoms): 339 to 343 s each on 16 vCPUs (AMD EPYC).", "rev-vdW-DF2 single points on 3 structures in the DFT code, with a search for lower electronic states (69 atoms): 887 s on 16 vCPUs (AMD EPYC).", "RPBE single points on 3 structures in the DFT code, with a search for lower electronic states (69 atoms): 788 s on 16 vCPUs (AMD EPYC).", "r²SCAN+rVV10 force constants by finite differences in the DFT code, 4 runs (64 to 69 atoms): 485 to 2,494 s each on 16 vCPUs (AMD EPYC, Intel Xeon).", "r²SCAN+rVV10 force constants by finite differences in the DFT code (5 atoms): 299 s on 8 vCPUs (AMD EPYC).", "search for paths from an adatom's other sides with the learned potential PET-MAD and D3(BJ) (69 atoms): 837 s on 16 vCPUs (AMD EPYC).", "relaxations with a learned potential, and not DFT (69 atoms): 1 s on one shared H100.", "r²SCAN+rVV10 rough relaxation of a proposed saddle across its mode in the DFT code, with the learned potential PET-MAD choosing the steps, 2 runs (69 atoms): 168 to 178 s each on 16 vCPUs (Intel Xeon).", "r²SCAN+rVV10 rough relaxation of a proposed minimum in the DFT code, with the learned potential PET-MAD choosing the steps (69 atoms): 203 s on 16 vCPUs (AMD EPYC 9755)."]}